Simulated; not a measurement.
{"conductor": "W (bcc)", "boundary": "Σ5 (001) twist boundary", "disorientation_deg": 36.9, "guest": "B", "series": ["The resistance that guests add to the Σ5 (001) twist boundary of W (bcc)", "The resistance that B adds to conductors' grain boundaries"], "method": "Landauer transmission at zero bias between two semi-infinite perfect crystals, from plane-wave PAW DFT in our DFT code, in r²SCAN, PBEsol, LAK (the meta-GGA of Lebeda, Aschebrock and Kümmel) and PBEsol+SOC (with spin–orbit coupling), all on one structure. The junction's potential comes from a slab of 152 atoms, with about 15 Å or more of each crystal, k-points that span 38 Å or more, a Gaussian smearing of 0.1 eV and no search for lower electronic states. Each crystal's potential comes from a bulk run of its own. The plane waves fade out smoothly around 330 eV in r²SCAN, 330 eV in PBEsol, 570 eV in LAK and 330 eV in PBEsol+SOC. The conductance per area, G, is averaged over the electrons' energies at 300 K, with the atoms at rest, and is summed over 779 inequivalent k-points in r²SCAN, which the program refined. With G₁ and G₂ the perfect crystals' ballistic conductances, the specific resistance is 1/G − (1/G₁ + 1/G₂)/2, a formula that takes the arriving electrons' directions to be randomised. 1 fΩ m² is 10⁻¹⁵ Ω m². Those sizes and methods are of the cell with 1.99 guests per nm². The clean boundary has the same cutoffs, in its own repeat.", "structure_found_by": "The clean boundary is flat, ordered and at 0 K. 3,122 trials on interatomic potentials, ranked by the learned potential PET-MAD, proposed its forms. r²SCAN relaxed the best in a periodic bicrystal, whose boundaries are about 13 Å apart, and this is the lowest that ended soundly, or the simplest that ties with it. It was then set between two perfect crystals at r²SCAN's lattice, which were held at the offset of that bicrystal's grains, and r²SCAN relaxed the 20 Å between them again, in a slab with about 7 Å or more of each. At 1.0 guests per nm², a learned potential proposed the guest's sites, r²SCAN relaxed 7 of them, and the lowest sound one was taken. Each denser cell starts from that site in a smaller repeat, with no new search, so it needn't be the lowest form at its coverage, and whether it would form wasn't calculated. Every cell was relaxed as a bicrystal with guests at one of its two boundaries, whose grains could part and slide, and then between perfect crystals as the clean one was. The guests are an ordered array, and not a random one. The dilute guest had no moment over 0.1 μB, so no cell has spin.", "tests": "On 15 ordered grain boundaries in 11 conductors, 25 Å of each crystal in the slab changed the resistance by at most 0.5%. Relaxing a region about 10 Å thicker around each of those boundaries changed its resistance by at most 2%. As a second code, SIESTA with TBtrans repeated 200 of our smaller ordered boundaries in PBEsol, on the same structures and by the same formula. Of those, 95 had a guest, and 183 were drawn at random. It gave no result on 2 more. Our DFT code's whole resistance differed from SIESTA's by a median 1.3%, and by at most 20%. In seven null tests, in which the guest was the host's own atom in a shaken supercell, the resistance came within 1.5% of the clean boundary's, and our margin for a real change is twice that. Without the refined run, what the guests add in the main method moved by a median 0.2% of the clean boundary's resistance, and by at most 3%, in 51 cells of 19 cases. A null test at copper's coherent twin was then 3.6% off, so without that run the margin is 7% at a boundary that reflects under a tenth.", "lab_check": "We found no usable measurement of what a known amount of an impurity adds to a boundary's resistance. On elemental metals' clean boundaries this method missed its lab check, as in earlier studies, since real polycrystals resisted up to several times as much.", "the_dilute_site": {"about": "In r²SCAN, PBEsol and RPBE, on r²SCAN's structures, scaled to each method's lattice, at a fixed length and at 0 K. A negative energy favours the boundary over the guest's lowest site in the bulk. In 20 tests, twice the area moved such an energy by about 0.04 eV on average (3 to 6% of the mean size), and by 0.2 eV at most. The lab check above isn't of these energies.", "sort": "an added atom", "distance_from_the_boundary's_plane_A": 0.19, "segregation_energy_eV": {"r²SCAN": -4.51, "PBEsol": -4.32, "RPBE": -4.06}}, "by_coverage": [{"guests_per_nm2": 1.0, "guests'_spacing_along_their_rows_and_between_those_A": [10.0, 10.0], "doubts": ["Some of these results are doubtful; see the notes after them."], "results": {"r²SCAN": {"specific_resistance_fOhm_m2": 1.77, "conductance_per_fOhm_m2": 0.3443, "perfect_crystal's_ballistic_conductance_per_fOhm_m2": 0.884, "percent_of_channels_reflected": 61.0, "percent_that_must_reflect_for_want_of_a_channel_at_the_same_wavevector_of_this_cell": 4.0, "program's_estimate_of_the_k_sum's_error_in_the_conductance_percent": 0.8}, "PBEsol": {"specific_resistance_fOhm_m2": 1.62, "conductance_per_fOhm_m2": 0.3769, "perfect_crystal's_ballistic_conductance_per_fOhm_m2": 0.964, "percent_of_channels_reflected": 60.9, "percent_that_must_reflect_for_want_of_a_channel_at_the_same_wavevector_of_this_cell": 4.0, "program's_estimate_of_the_k_sum's_error_in_the_conductance_percent": 0.7}, "LAK": {"specific_resistance_fOhm_m2": 2.05, "conductance_per_fOhm_m2": 0.3005, "perfect_crystal's_ballistic_conductance_per_fOhm_m2": 0.781, "percent_of_channels_reflected": 61.5, "percent_that_must_reflect_for_want_of_a_channel_at_the_same_wavevector_of_this_cell": 4.0, "program's_estimate_of_the_k_sum's_error_in_the_conductance_percent": 0.7}, "PBEsol+SOC": {"specific_resistance_fOhm_m2": 1.95, "conductance_per_fOhm_m2": 0.315, "perfect_crystal's_ballistic_conductance_per_fOhm_m2": 0.816, "percent_of_channels_reflected": 61.4, "percent_that_must_reflect_for_want_of_a_channel_at_the_same_wavevector_of_this_cell": 5.0, "program's_estimate_of_the_k_sum's_error_in_the_conductance_percent": 0.9}}, "clean_boundary's_specific_resistance_fOhm_m2": {"r²SCAN": 2.02, "PBEsol": 1.89, "LAK": 2.3, "PBEsol+SOC": 2.25}, "added_resistance_fOhm_m2": {"r²SCAN": -0.24, "PBEsol": -0.27, "LAK": -0.25, "PBEsol+SOC": -0.3}, "added_as_percent_of_the_clean": {"r²SCAN": -12, "PBEsol": -15, "LAK": -11, "PBEsol+SOC": -13}, "agreement": "All 4 methods with a value have it lower the resistance, by 11% to 15%.", "in_r²SCAN": {"guest's_neighbours_within_1.25_times_its_shortest_bonds_A": {"W": [2.23, 2.23, 2.26, 2.26, 2.29, 2.32, 2.32]}, "widening_over_the_clean_boundary_A": 0.04, "grains'_slide_from_the_start_A": 0.0, "largest_change_in_a_distance_under_3.5_A_from_the_start_A": 0.06, "guest's_Bader_charge_e": -1.2}, "notes_on_the_results": {"doubts": ["In r²SCAN and PBEsol and LAK and PBEsol+SOC this cell or the clean one lacks the second, refined self-consistent run, so their difference is less sure.", "In the transmission's longer slab r²SCAN leaves a force of 0.12 eV/Å on a relaxed atom."]}}, {"guests_per_nm2": 1.99, "guests'_spacing_along_their_rows_and_between_those_A": [7.1, 7.1], "doubts": ["Some of these results are doubtful; see the notes after them."], "results": {"r²SCAN": {"specific_resistance_fOhm_m2": 2.0, "conductance_per_fOhm_m2": 0.3189, "perfect_crystal's_ballistic_conductance_per_fOhm_m2": 0.884, "percent_of_channels_reflected": 63.9, "percent_that_must_reflect_for_want_of_a_channel_at_the_same_wavevector_of_this_cell": 8.0, "program's_estimate_of_the_k_sum's_error_in_the_conductance_percent": 0.8}, "PBEsol": {"specific_resistance_fOhm_m2": 1.87, "conductance_per_fOhm_m2": 0.3437, "perfect_crystal's_ballistic_conductance_per_fOhm_m2": 0.964, "percent_of_channels_reflected": 64.4, "percent_that_must_reflect_for_want_of_a_channel_at_the_same_wavevector_of_this_cell": 10.0, "program's_estimate_of_the_k_sum's_error_in_the_conductance_percent": 0.8}, "LAK": {"specific_resistance_fOhm_m2": 2.18, "conductance_per_fOhm_m2": 0.2888, "perfect_crystal's_ballistic_conductance_per_fOhm_m2": 0.782, "percent_of_channels_reflected": 63.0, "percent_that_must_reflect_for_want_of_a_channel_at_the_same_wavevector_of_this_cell": 6.0, "program's_estimate_of_the_k_sum's_error_in_the_conductance_percent": 0.8}, "PBEsol+SOC": {"specific_resistance_fOhm_m2": 2.14, "conductance_per_fOhm_m2": 0.2974, "perfect_crystal's_ballistic_conductance_per_fOhm_m2": 0.815, "percent_of_channels_reflected": 63.5, "percent_that_must_reflect_for_want_of_a_channel_at_the_same_wavevector_of_this_cell": 10.0, "program's_estimate_of_the_k_sum's_error_in_the_conductance_percent": 0.7}}, "clean_boundary's_specific_resistance_fOhm_m2": {"r²SCAN": 2.02, "PBEsol": 1.89, "LAK": 2.3, "PBEsol+SOC": 2.25}, "added_resistance_fOhm_m2": {"r²SCAN": -0.01, "PBEsol": -0.02, "LAK": -0.11, "PBEsol+SOC": -0.12}, "added_as_percent_of_the_clean": {"r²SCAN": -1, "PBEsol": -1, "LAK": -5, "PBEsol+SOC": -5}, "agreement": "The change is within our margin of 3% in some of the methods.", "in_r²SCAN": {"guest's_neighbours_within_1.25_times_its_shortest_bonds_A": {"W": [2.19, 2.19, 2.26, 2.26, 2.29, 2.34, 2.34]}, "widening_over_the_clean_boundary_A": 0.07, "grains'_slide_from_the_start_A": 0.0, "largest_change_in_a_distance_under_3.5_A_from_the_start_A": 0.59, "guest's_Bader_charge_e": -1.22}, "notes_on_the_results": {"doubts": ["In r²SCAN and PBEsol and LAK and PBEsol+SOC this cell or the clean one lacks the second, refined self-consistent run, so their difference is less sure.", "In the transmission's longer slab r²SCAN leaves a force of 0.12 eV/Å on a relaxed atom."]}}], "the_boundary": {"about": "In r²SCAN, for the clean boundary in the periodic bicrystal. A bond joins atoms within 3.83 Å. An atom is disturbed if its neighbours lie, as a root mean square, over a tenth of the shortest bond from their places in either grain.", "lattice_constants_A": [3.169, 3.169, 3.169], "energy_J_m2": 3.017, "excess_volume_A3_per_A2": 0.27, "repeat's_area_A2": 50.2, "the_boundary's_plane_is": "no mirror or glide plane", "disturbed_atoms_per_nm2": 43.8, "net_bonds_missing_per_nm2": 10.0, "shortest_distances_A": {"bicrystal": {"W–W": 2.59}, "bulk": {"W–W": 2.74}}}, "structure_at_1.99_guests_per_nm2": {"guest's_place_among_the_atoms_between_counted_from_0": 32, "repeat_in_the_plane_A": [[5.0106, -5.0106, 0.0], [5.0106, 5.0106, 0.0]], "lower_crystal": {"fills_the_heights_below_A": 3.137, "vectors_A": [[3.0064, -1.0021, 0.0], [1.0021, 3.0064, 0.0], [-2.0042, -1.0021, 1.5845]], "atoms_A": [["W", 4.512, 1.001, 5.514]]}, "atoms_between_A": [["W", 6.514, 2.002, 3.923], ["W", 2.508, -0.002, 3.924], ["W", 3.509, 3.005, 3.924], ["W", 4.514, -4.009, 3.923], ["W", 5.514, -1.004, 3.92], ["W", 4.512, 1.002, 5.519], ["W", 5.514, 4.007, 5.51], ["W", 6.516, -3.009, 5.519], ["W", 7.519, -0.003, 5.512], ["W", 3.509, -2.004, 5.512], ["W", 5.514, -1.004, 7.084], ["W", 3.511, 2.999, 7.098], ["W", 4.516, -4.01, 7.088], ["W", 6.512, 2.002, 7.088], ["W", 2.506, 0.004, 7.098], ["W", 5.514, 4.007, 8.66], ["W", 7.528, -0.007, 8.665], ["W", 3.5, -2.001, 8.665], ["W", 6.519, -2.999, 8.702], ["W", 4.508, 0.991, 8.702], ["W", 4.536, -4.001, 10.22], ["W", 6.492, 1.994, 10.22], ["W", 5.514, -1.004, 10.229], ["W", 3.502, 2.961, 10.293], ["W", 2.515, 0.042, 10.293], ["W", 5.514, 4.007, 11.748], ["W", 3.391, -2.101, 11.773], ["W", 7.637, 0.093, 11.773], ["W", 6.319, -2.837, 11.992], ["W", 4.709, 0.83, 11.992], ["W", 2.487, 0.239, 13.3], ["W", 3.53, 2.764, 13.3], ["B", 8.019, 1.501, 13.495], ["W", 6.175, 2.579, 13.978], ["W", 4.853, -4.587, 13.978], ["W", 6.823, -0.383, 14.183], ["W", 4.205, -1.625, 14.183], ["W", 4.873, 0.62, 15.574], ["W", 6.154, -2.628, 15.574], ["W", 1.987, -0.569, 15.769], ["W", 4.03, 3.572, 15.769], ["W", 8.019, 1.501, 15.788], ["W", 6.98, -0.503, 17.25], ["W", 4.047, -1.505, 17.25], ["W", 5.019, -4.504, 17.278], ["W", 6.008, 2.496, 17.278], ["W", 3.008, 1.501, 17.284], ["W", 5.005, 0.499, 18.839], ["W", 6.022, -2.507, 18.839], ["W", 8.019, 1.501, 18.865], ["W", 4.006, 3.512, 18.868], ["W", 2.01, -0.51, 18.868], ["W", 7.013, -0.503, 20.429], ["W", 6.015, 2.501, 20.433], ["W", 5.012, -4.509, 20.433], ["W", 4.014, -1.505, 20.429], ["W", 3.008, 1.501, 20.434], ["W", 6.013, -2.508, 22.017], ["W", 5.013, 0.5, 22.017], ["W", 4.009, 3.508, 22.023], ["W", 8.018, 1.501, 22.023], ["W", 2.007, -0.505, 22.023]], "upper_crystal": {"fills_the_heights_above_A": 22.808, "vectors_A": [[3.0064, 1.0021, 0.0], [-1.0021, 3.0064, 0.0], [-1.0021, -2.0042, 1.5845]], "atoms_A": [["W", 7.016, -0.503, 20.431]]}}, "run_times": ["r²SCAN relaxation between two leads, in our DFT code (101 atoms): 14 s on one H200.", "r²SCAN relaxation of a bicrystal and its third vector, in our DFT code, 4 runs (82 to 165 atoms): 71 to 499 s each on 32 vCPUs (AMD EPYC, Intel Xeon).", "r²SCAN relaxation between two leads, in our DFT code, 2 runs (102 to 203 atoms): 270 to 1,059 s each on 32 vCPUs (Intel Xeon).", "r²SCAN transmission in our DFT code, 2 runs (152 to 303 atoms): 245 to 662 s each on one H100.", "PBEsol transmission in our DFT code, 2 runs (152 to 303 atoms): 227 to 612 s each on one H100.", "LAK transmission in our DFT code, 3 runs (151 to 303 atoms): 289 to 968 s each on one H100.", "PBEsol+SOC transmission in our DFT code, 3 runs (151 to 303 atoms): 1,198 to 5,393 s each on one H100.", "r²SCAN transmission in our DFT code (151 atoms): 2,506 s on 32 vCPUs (AMD EPYC).", "PBEsol transmission in our DFT code (151 atoms): 3,575 s on 32 vCPUs (Intel Xeon)."]}